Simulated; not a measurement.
{"formula": "Sr6Ag2Au", "space_group": "P2_1/c", "property": "electric field gradients and quadrupole couplings", "method": {"name": "r²SCAN", "program": "dft", "known_error": "These runs use's own PAW data, which differ from the ground state's."}, "notes": ["The gradients are for atoms at rest. Vzz is the tensor's principal value of largest size. A coupling is the size of eQVzz/h, for the isotope's tabulated quadrupole moment Q (Stone, IAEA, INDC(NDS)-0833, 2021). A site's number counts its element's sites in the structure's order.", "Spin–orbit coupling is left out, which can move the gradients at and beside Au. In our tests it moved some heavy elements' by next to nothing, and Bi's in Bi₂Se₃ by over half."], "caution": "Some of these results are doubtful; see the notes after them.", "structure": {"cell": {"a": 7.579, "b": 8.442, "c": 13.524, "beta": 123.65}, "sites": [["Sr", "4e", 0.0995, 0.1779, 0.4319], ["Sr", "4e", 0.2676, 0.6763, 0.4314], ["Sr", "4e", 0.4043, 0.043, 0.2504], ["Ag", "4e", 0.1955, 0.117, 0.7481], ["Au", "2a", 0, 0, 0]], "relaxed_in": "r²SCAN", "starting_structure": "a calculated one from the Alexandria database"}, "values": {"sites": {"Sr1": {"Vzz_1e21_V_per_m2": -3.02, "asymmetry": 0.57, "isotope": "87Sr", "quadrupole_coupling_size_MHz": 22.3, "highest_NQR_line_MHz": 3.61}, "Sr2": {"Vzz_1e21_V_per_m2": -1.43, "asymmetry": 0.79, "isotope": "87Sr", "quadrupole_coupling_size_MHz": 10.6, "highest_NQR_line_MHz": 1.67}, "Sr3": {"Vzz_1e21_V_per_m2": 2.88, "asymmetry": 0.43, "isotope": "87Sr", "quadrupole_coupling_size_MHz": 21.2, "highest_NQR_line_MHz": 3.49}, "Ag": {"Vzz_1e21_V_per_m2": -3.39, "asymmetry": 0.98}, "Au": {"Vzz_1e21_V_per_m2": 5.01, "asymmetry": 0.62, "Vzz_axis": "at 22° to its shortest bond (to Sr)", "isotope": "197Au", "quadrupole_coupling_size_MHz": 66.3, "highest_NQR_line_MHz": 35.2}}}, "ground_state": {"method": "r²SCAN", "program": "dft", "energy_above_hull_meV_per_atom": 25, "magnetic_order": "none", "kind_of_order_is_decided_in_this_method": false}, "notes_on_the_results": {"notes": ["At Au, a coarser mesh of k-points changes the gradient by 5%.", "By Löwdin's projections in the DFT code, Au's d orbitals hold 9.67 electrons, and dxy + dx²−y² − (dxz + dyz)/2 − dz² is 0.00, with z along the axis of Vzz. These counts move charge from anions to cations, so they compare only between sites with like neighbours, and to about 0.03 electron. A positive imbalance makes Vzz more positive, but uneven p orbitals, which aren't counted, often outweigh it.", "The gradient at Au is less sure than the known error says. Those of linear gold(I) were 11 to 38% too small, and those of square-planar gold(III) up to 1.9 mm/s off, most of all where the measured one is near zero.", "At Sr1, Sr2, Sr3 and Ag, a coarser mesh of k-points may change the gradient by up to a quarter, or by 0.04 × 10²¹ V/m² where it is small.", "Where the asymmetry is near 1, Vzz's sign and axis say little."]}, "run_times": {"this_property": ["r²SCAN single point with electric field gradients (18 atoms, 294 k-points): 54 s on 16 vCPUs (Intel Xeon).", "r²SCAN single point with electric field gradients on a coarser k-mesh as a check (18 atoms, 126 k-points): 2.7 min on 4 vCPUs (Intel Xeon).", "r²SCAN single point (18 atoms, 140 k-points): 47 s on 16 vCPUs (AMD EPYC).", "Together these used 38 vCPU-minutes."]}}